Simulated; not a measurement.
{"formula": "Y3Fe7B2", "space_group": "P6_3/mmc", "property": "orbital make-up of the electronic states", "method": {"name": "r²SCAN, with Löwdin's projections of the states", "program": "our DFT code", "known_error": "In our tests on 61 crystals, our DFT code and VASP agreed within 0.05 eV on a centre and 1 point on a share nine times in ten, but another choice of orbitals often changes a share by 10 to 60% of itself, and typically moves a centre by 0.1 eV, or by 0.3 for an early metal's d and 0.7 for a metal's p."}, "notes": ["Our DFT code projects the states on free atoms' orbitals, made orthogonal by Löwdin's method, and our own script averages over energy, so counts and shares are approximate.", "A shell's centre is the mean energy of the middle 80% of its filled states, over all its element's atoms, and its marks are the means around their 10% and 90% points. Its count includes its share of the bonds, so a formally empty shell has one too.", "Energies are from the Fermi level, and states are counted down to −12 eV, or −17 for Y 4d and B 2p. A shell may have gaps between its marks, so its centre is a mean and needn't be a level. Weight in a distant band can pull a mark far out, and the centre too.", "Densities of states are of both spins, and are converged to about 5%, except beside narrow peaks and in dips. Those at the Fermi level are averaged over about 0.1 eV, so beside a steep edge they take in its tail.", "The rest of the states lies in shells that aren't named, such as most elements' outer s, or in no orbital, as between the atoms. Most metals' empty p shells aren't projected on, so their neighbours' counts and shares take in part of that weight.", "The d shell of Y is wide enough to take in part of the neighbours' states, so its weight in the filled states and at the Fermi level can be too high.", "The remaining notes are on the crystal's structure and ground state.", "r²SCAN puts the magnetic metals Cr, Fe and Co too low in energy beside many of their compounds, so one that has been made can seem unstable, most of all where that element is among its competing phases.", "r²SCAN can give a metal moments that are too large, or that the real one lacks, and can choose the wrong order."], "caution": "The crystal's structure or ground state is in some doubt; see the notes after the results.", "structure": {"cell": {"a": 5.165, "c": 14.63}, "sites": [["Y", "2c", "1/3", "2/3", 0.25], ["Y", "4f", "1/3", "2/3", 0.0344], ["Fe", "2a", 0, 0, 0], ["Fe", "12k", 0.1651, 0.3302, 0.6463], ["B", "2b", 0, 0, 0.25], ["B", "2d", "1/3", "2/3", 0.75]], "relaxed_in": "r²SCAN", "starting_structure": "a guess, made by putting other elements into another crystal's structure, and relaxing or resizing it with learned potentials"}, "values": {"filled_shells": {"Y 4d": {"electrons_per_atom": 2.3, "centre_eV": -2.12, "lower_mark_eV": -4.9, "upper_mark_eV": -0.5}, "Fe 3d": {"electrons_per_atom": 6.7, "centre_eV": -2.5, "lower_mark_eV": -4.2, "upper_mark_eV": -0.8}, "B 2p": {"electrons_per_atom": 2.8, "centre_eV": -3.73, "lower_mark_eV": -5.8, "upper_mark_eV": -1.1}}, "states_at_the_fermi_level_per_eV_per_atom": 0.42, "mean_states_per_eV_per_atom_in_ranges_from_the_fermi_level": {"−1.5 to 0 eV": 0.99, "−0.3 to 0 eV": 0.41, "0 to 0.3 eV": 0.43, "0 to 1.5 eV": 0.82}, "shares_at_the_fermi_level_percent": {"Fe 3d": 63, "Y 4d": 17, "B 2p": 9, "the rest": 11}, "states_at_the_fermi_level_per_eV_per_atom_of_its_element": {"Y 4d": 0.29, "Fe 3d": 0.45, "B 2p": 0.23}}, "ground_state": {"method": "r²SCAN", "program": "our DFT code", "energy_above_hull_meV_per_atom": 51, "magnetic_order": "ferromagnetic", "kind_of_order_is_decided_in_this_method": false}, "notes_on_the_results": {"notes": ["Within 1.5 eV of the Fermi level the density of states, per eV and atom and averaged over about 0.1 eV, is highest (1.77) at −1.05 eV. It stays above half of that from −1.53 to −0.78 eV, which reaches beyond those 1.5 eV. Within 1.5 eV of the Fermi level it is lowest (0.39) at +0.05 eV.", "The remaining notes are on the crystal's structure and ground state.", "The magnetic order is undecided, since the lowest states are too close to rank with confidence."]}, "run_times": {"this_property": ["Our DFT code, r²SCAN single point with density of states (24 atoms, 192 k-points, 1,125-point k-mesh for the density of states, spin-polarised): 2.7 min on 16 vCPUs (Intel Xeon)."]}}